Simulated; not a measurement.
{"material": "I4/mcm Ta₅Ge₃(101) on Fd-3m SrPd₂(111)", "family": "joints between two conductors", "design": {"substrate": "SrPd2", "film": "Ta5Ge3", "fit": 1}, "method": "One abrupt interface between two stoichiometric slabs in vacuum, at 0 K, with the film strained to the substrate. Indices are on the axes of each space group's standard setting. Each crystal was relaxed beforehand in r²SCAN+rVV10 in VASP. The learned potential PET-MAD ranked its faces and endings, and with D3 chose the arrangement, and but for magnetic metals and some other magnets set the film's thinning and inner displacements and each slab's far face, which DFT holds as they are. r²SCAN+rVV10 in our DFT code (PAW, 480 eV, dipole correction) relaxed up to 6 Å on each side of the interface, and the same atoms of each slab alone, for up to three pairs of endings. The values are those of the pair with the highest work of separation less the cost of its two cuts, which is the potential's less what the bare slabs gain in DFT.", "check_against_measurements": {"summary": "The works were compared with published values for 30 pairs. The 6 pairs of solid elements, whose values rest on estimated surface energies, were 0.27 J/m² off (root mean square), but the 24 of a metal on a carbide, nitride or boride, mostly measured as liquid drops and then raised by 28% (the median by which the solid metals' calculated surface energies exceed their liquids' measured surface tensions), were 1.3 J/m² too high on average, and their differences hardly beat predicting none (1.15 against 1.26 J/m²). The work functions of 41 faces, nearly all of elements, were 0.31 eV off, and 0.11 eV too low on average. Works between other compounds, and the distance, are unchecked. About a fifth of the library was added after this comparison: most of its magnets, ordered alloys and semimetals, every crystal of over 24 atoms, and those with Pr, Nd or a noble gas.", "properties": {"work of separation": {"bar": "missed, with an error in a change of 1.18 J/m², against a bar of 0.45 and 1.44 for predicting no change", "least_change_taken_as_resolved": "1.45 J/m²"}, "contact potential": {"bar": "missed, with an error in a change of 0.41 eV, against a bar of 0.30 and 0.82 for predicting no change", "least_change_taken_as_resolved": "0.45 eV"}}}, "warnings": ["Nothing tests how far the two crystals would react in time, or whether this interface could be grown. Other faces, endings or oxygen contents can give very different values."], "caution": "Some of these results are doubtful; see the notes after them.", "substrate": {"formula": "SrPd2", "space_group": "Fd-3m", "lattice_lengths_A": [7.834, 7.834, 7.834], "face": "(111)", "cells_in_the_ending": 1, "outer_planes_before_relaxing": "Pd, Sr at 0.6 Å, Pd₃ at 2.3 Å", "on_the_relaxed_bare_face": "each element's outermost atom lies at a depth of 0.0 Å for Pd and 0.2 Å for Sr", "bare_work_function_eV": 2.89}, "film": {"formula": "Ta5Ge3", "space_group": "I4/mcm", "lattice_lengths_A": [10.078, 10.078, 5.142], "face": "(101)", "cells_in_the_ending": 1, "outer_planes_before_relaxing": "Ta, Ta at 0.7 Å, TaGe at 1.2 Å, Ta₂Ge at 1.5 Å", "on_the_relaxed_bare_face": "each element's outermost atom lies at a depth of 0.0 Å for Ta and 0.6 Å for Ge", "note": "The lattice lengths are the unstrained crystal's, and the bare levels the strained film's.", "bare_work_function_eV": 3.98}, "fit": "2 cells of Ta₅Ge₃(101) on 4 of SrPd₂(111), with [010] along [1-21], in 106.3 Å² and 168 atoms; the film is strained by −2.1% and −4.8% in the plane and +2.8% along its normal", "values": {"work_of_separation_J_per_m2": 2.72, "shortest_distance_across_A": 2.43, "contact_potential_eV": 1.09}, "standard_errors": {"work_of_separation_J_per_m2": 0.09, "contact_potential_eV": 0.13, "shortest_distance_across_A": 0.08}, "definitions": {"work_of_separation_J_per_m2": "The energy to part the interface into two relaxed slabs, with the film still strained.", "shortest_distance_across_A": "The shortest distance between an atom of the substrate and one of the film.", "contact_potential_eV": "The film's work function less the substrate's, on the bare faces that join.", "standard_errors": "Rough allowances for tied endings, a field in a slab, charge in r²SCAN's bands or a semimetal's gap on the k-mesh. They aren't statistical, and leave out the method's own error."}, "search": ["the learned potential PET-MAD, with D3's dispersion, relaxed 96 placings of 6 pairs of endings, and has a work of separation of 2.81 J/m² for this one", "SrPd₂ ends, before relaxing and in one cell of its face, in Pd, Sr at 0.6 Å, Pd₃ at 2.3 Å", "Ta₅Ge₃ ends, before relaxing and in one cell of its face, in Ta, Ta at 0.7 Å, TaGe at 1.2 Å, Ta₂Ge at 1.5 Å"], "other_endings": ["in the same DFT with Ta₅Ge₃ ending in Ta, TaGe at 0.6 Å, Ta₂Ge at 0.8 Å, Ge at 1.2 Å, which ranks 0.03 J/m² behind: contact potential +1.34 eV and work of separation 2.54 J/m², with a bare work function of 4.23 eV for Ta₅Ge₃ and Ta–Pd nearest across (its joined cell's furthest atom, of Sr, moved 3.24 Å; less sure, for a rearranged joined cell)", "in the same DFT with Ta₅Ge₃ ending in TaGe, Ta₂Ge at 0.4 Å, Ge at 0.8 Å, Ta at 1.2 Å, which ranks 0.41 J/m² behind: contact potential +1.40 eV and work of separation 2.38 J/m², with a bare work function of 4.29 eV for Ta₅Ge₃ and Ge–Pd nearest across (its joined cell's furthest atom, of Ge, moved 0.40 Å)", "another pair of endings ties with the first, in this ranking or in the potential's alone, so its values could have come first"], "bonding": "shortest distance across 2.43 Å (Ge–Pd, the film's atom first); contacts within 1.17 times their covalent radii and 0.7 Å of both atoms' shortest: Ge–Pd 3.8 per nm² at 2.43–3.01 Å, Ta–Pd 18.8 per nm² at 2.52–3.27 Å, Ge–Sr 4.7 per nm² at 2.97–3.33 Å, Ta–Sr 3.8 per nm² at 3.20–3.45 Å", "structure": {"cell_A": [[0.0, 9.594, 0.0], [-11.078, 0.0, 0.0], [0.0, 0.0, 40.96]], "symbols": "Sr Pd Pd Pd Sr Pd Sr Pd Pd Pd Sr Pd Sr Pd Pd Pd Sr Pd Sr Pd Pd Pd Sr Pd Sr Pd Pd Pd Sr Pd Sr Pd Pd Pd Sr Pd Sr Pd Pd Pd Sr Pd Sr Pd Pd Pd Sr Pd Sr Pd Pd Pd Sr Pd Sr Pd Pd Pd Sr Pd Sr Pd Pd Pd Sr Pd Sr Pd Pd Pd Sr Pd Ge Ta Ta Ge Ta Ge Ta Ta Ge Ta Ta Ge Ta Ge Ta Ta Ge Ta Ta Ge Ta Ge Ta Ta Ge Ta Ta Ge Ta Ge Ta Ta Ge Ta Ta Ge Ta Ge Ta Ta Ge Ta Ta Ge Ta Ge Ta Ta Ge Ta Ta Ge Ta Ge Ta Ta Ge Ta Ta Ge Ta Ge Ta Ta Ge Ta Ta Ge Ta Ge Ta Ta Ge Ta Ta Ge Ta Ge Ta Ta Ge Ta Ta Ge Ta Ge Ta Ta Ge Ta Ta Ge Ta Ge Ta Ta", "substrate_atoms": 72, "positions_from_the_learned_potential_A": [[-5.54, 3.2, 6.77], [-1.37, 0.8, 8.39], [-4.17, 0.79, 8.39], [-2.77, 3.21, 8.39], [-5.54, 3.2, 10.11], [-2.77, 1.6, 10.63], [-5.54, 9.59, 11.2], [-4.15, 2.4, 12.89], [-6.92, 2.4, 12.89], [-2.77, -0.0, 12.89], [-5.56, 9.57, 14.54], [-5.52, 3.2, 15.05], [-2.75, 1.59, 15.58], [-7.01, 3.96, 17.16], [-4.13, 4.13, 17.17], [-5.58, 1.52, 17.15], [-3.21, 1.88, 18.77], [-10.47, 0.19, 19.77], [-8.31, 8.0, 6.77], [-4.14, 5.59, 8.39], [-6.94, 5.59, 8.39], [-5.54, 8.01, 8.39], [-8.31, 8.0, 10.11], [-5.54, 6.4, 10.63], [-8.31, 4.8, 11.2], [-6.92, 7.2, 12.89], [-9.69, 7.2, 12.89], [-5.54, 4.8, 12.89], [-8.35, 4.82, 14.56], [-8.32, 7.99, 15.13], [-5.57, 6.44, 15.75], [-9.69, 8.82, 17.35], [-6.98, 8.68, 17.42], [-8.37, 6.34, 17.35], [-5.74, 5.71, 19.19], [-2.24, 5.1, 19.68], [-11.08, 3.2, 6.77], [-6.91, 0.8, 8.39], [-9.7, 0.79, 8.39], [-8.31, 3.21, 8.39], [-0.0, 3.2, 10.11], [-8.31, 1.6, 10.63], [-0.0, 9.59, 11.2], [-9.69, 2.4, 12.89], [-1.38, 2.4, 12.89], [-8.31, -0.0, 12.89], [-0.01, 9.53, 14.59], [-11.06, 3.18, 15.18], [-8.37, 1.57, 15.65], [-1.35, 4.01, 17.43], [-9.7, 3.97, 17.7], [-0.04, 1.59, 17.51], [-7.88, 1.67, 18.94], [-5.62, 9.27, 19.66], [-2.77, 8.0, 6.77], [-9.68, 5.59, 8.39], [-1.4, 5.59, 8.39], [-0.0, 8.01, 8.39], [-2.77, 8.0, 10.11], [-11.08, 6.4, 10.63], [-2.77, 4.8, 11.2], [-1.38, 7.2, 12.89], [-4.15, 7.2, 12.89], [0.0, 4.8, 12.89], [-2.76, 4.85, 14.54], [-2.74, 8.03, 15.21], [-0.03, 6.38, 15.85], [-4.2, 8.79, 17.44], [-1.47, 8.89, 17.86], [-2.8, 6.53, 17.55], [-10.78, 6.7, 19.25], [-9.11, 4.04, 20.63], [-5.7, 9.46, 34.19], [-0.51, 2.13, 33.7], [-3.7, 1.45, 33.75], [-9.14, 1.24, 33.95], [-6.58, 2.15, 33.31], [-7.17, 4.6, 33.66], [-7.93, 8.73, 32.87], [-9.33, 3.53, 32.41], [-10.04, 7.69, 31.66], [-10.67, 0.55, 31.61], [-2.53, 1.26, 31.44], [-8.21, 1.33, 31.43], [-5.63, 0.59, 31.23], [-0.46, 2.88, 30.96], [-6.87, 3.42, 30.6], [-8.18, 8.75, 29.86], [-9.01, 4.49, 29.48], [-9.51, 2.01, 29.21], [-1.44, 1.32, 29.06], [-6.98, 1.32, 29.05], [-4.44, 2.01, 28.91], [-10.48, 9.29, 28.65], [-5.72, 8.77, 28.23], [-7.08, 3.46, 27.53], [-7.86, 7.73, 27.12], [-8.37, 0.62, 26.85], [-0.29, 1.3, 26.7], [-5.83, 1.32, 26.7], [-8.84, 5.42, 26.56], [-9.35, 2.93, 26.29], [-10.14, 8.28, 25.87], [-5.97, 8.78, 25.22], [-6.73, 4.52, 24.83], [-7.26, 2.03, 24.53], [-10.2, 1.28, 24.35], [-4.7, 1.3, 24.34], [-7.76, 6.81, 24.24], [-8.16, 9.29, 23.86], [-9.01, 4.03, 23.54], [-10.33, 8.27, 22.79], [-0.06, 2.85, 22.56], [-6.17, 0.59, 22.26], [-9.09, 1.24, 21.9], [-3.71, 1.08, 21.58], [-1.11, 0.67, 21.7], [-7.14, 2.96, 21.75], [-7.91, 8.39, 21.13], [-0.14, 2.94, 19.73], [-0.16, 4.67, 34.19], [-6.05, 6.93, 33.7], [-9.24, 6.24, 33.75], [-3.6, 6.03, 33.95], [-1.04, 6.95, 33.31], [-1.63, 9.4, 33.66], [-2.39, 3.94, 32.87], [-3.79, 8.32, 32.41], [-4.5, 2.89, 31.66], [-5.13, 5.35, 31.61], [-8.07, 6.05, 31.44], [-2.67, 6.12, 31.43], [-0.09, 5.39, 31.23], [-6.0, 7.68, 30.96], [-1.33, 8.22, 30.6], [-2.64, 3.95, 29.86], [-3.47, 9.29, 29.48], [-3.97, 6.81, 29.21], [-6.97, 6.12, 29.06], [-1.44, 6.11, 29.05], [-9.98, 6.8, 28.91], [-4.94, 4.5, 28.65], [-0.18, 3.97, 28.23], [-1.54, 8.25, 27.53], [-2.32, 2.93, 27.12], [-2.83, 5.42, 26.85], [-5.83, 6.1, 26.7], [-0.29, 6.11, 26.7], [-3.3, 0.62, 26.56], [-3.8, 7.73, 26.27], [-4.59, 3.46, 25.9], [-0.42, 3.96, 25.19], [-1.22, 9.31, 24.74], [-1.7, 6.82, 24.5], [-4.73, 6.2, 24.27], [-10.25, 6.14, 24.35], [-2.22, 1.97, 24.12], [-2.73, 4.5, 24.03], [-3.53, 8.75, 23.48], [-4.81, 3.41, 22.83], [-5.38, 7.7, 21.78], [-0.55, 5.34, 22.29], [-3.47, 5.95, 21.89], [-9.09, 6.19, 21.77], [-6.63, 5.49, 22.2], [-1.57, 7.69, 21.83], [-2.37, 3.32, 21.48], [-3.22, 8.26, 19.89]], "relaxed_positions_A": [[-5.54, 3.2, 6.77], [-1.37, 0.8, 8.39], [-4.17, 0.79, 8.39], [-2.77, 3.21, 8.39], [-5.54, 3.2, 10.11], [-2.77, 1.6, 10.63], [-5.54, 9.59, 11.2], [-4.15, 2.4, 12.89], [-6.92, 2.4, 12.89], [-2.77, 0.0, 12.89], [-5.56, 9.58, 14.55], [-5.52, 3.21, 15.06], [-2.74, 1.59, 15.62], [-6.99, 3.98, 17.18], [-4.16, 4.13, 17.21], [-5.58, 1.53, 17.17], [-3.23, 1.88, 18.8], [-10.47, 0.2, 19.78], [-8.31, 8.0, 6.77], [-4.14, 5.59, 8.39], [-6.94, 5.59, 8.39], [-5.54, 8.01, 8.39], [-8.31, 8.0, 10.11], [-5.54, 6.4, 10.63], [-8.31, 4.8, 11.2], [-6.92, 7.2, 12.89], [-9.69, 7.2, 12.89], [-5.54, 4.8, 12.89], [-8.35, 4.81, 14.56], [-8.32, 7.99, 15.12], [-5.55, 6.43, 15.71], [-9.69, 8.83, 17.35], [-6.98, 8.68, 17.44], [-8.38, 6.35, 17.32], [-5.8, 5.93, 19.14], [-2.22, 5.05, 19.66], [-11.08, 3.2, 6.77], [-6.91, 0.8, 8.39], [-9.7, 0.79, 8.39], [-8.31, 3.21, 8.39], [-0.0, 3.2, 10.11], [-8.31, 1.6, 10.63], [-0.0, 9.59, 11.2], [-9.69, 2.4, 12.89], [-1.38, 2.4, 12.89], [-8.31, 0.0, 12.89], [-0.0, 9.54, 14.59], [-11.05, 3.17, 15.18], [-8.36, 1.59, 15.67], [-1.35, 4.0, 17.4], [-9.71, 3.98, 17.73], [-0.04, 1.61, 17.54], [-7.87, 1.7, 18.97], [-5.62, 9.27, 19.7], [-2.77, 8.0, 6.77], [-9.68, 5.59, 8.39], [-1.4, 5.59, 8.39], [-0.0, 8.01, 8.39], [-2.77, 8.0, 10.11], [-11.08, 6.4, 10.63], [-2.77, 4.8, 11.2], [-1.38, 7.2, 12.89], [-4.15, 7.2, 12.89], [0.0, 4.8, 12.89], [-2.76, 4.83, 14.56], [-2.74, 8.02, 15.21], [-0.04, 6.39, 15.86], [-4.2, 8.76, 17.46], [-1.48, 8.89, 17.91], [-2.8, 6.5, 17.56], [-10.78, 6.72, 19.31], [-9.13, 4.03, 20.69], [-5.68, 9.45, 34.25], [-0.5, 2.12, 33.76], [-3.69, 1.43, 33.81], [-9.13, 1.22, 34.01], [-6.57, 2.13, 33.37], [-7.16, 4.59, 33.72], [-7.92, 8.72, 32.93], [-9.32, 3.51, 32.47], [-10.03, 7.67, 31.72], [-10.66, 0.54, 31.67], [-2.52, 1.24, 31.5], [-8.2, 1.31, 31.49], [-5.62, 0.58, 31.29], [-0.45, 2.87, 31.03], [-6.86, 3.41, 30.66], [-8.17, 8.74, 29.92], [-9.0, 4.48, 29.54], [-9.5, 1.99, 29.27], [-1.42, 1.3, 29.12], [-6.97, 1.3, 29.11], [-4.43, 1.99, 28.97], [-10.47, 9.28, 28.71], [-5.71, 8.75, 28.29], [-7.07, 3.44, 27.59], [-7.85, 7.71, 27.18], [-8.36, 0.61, 26.91], [-0.28, 1.28, 26.77], [-5.82, 1.3, 26.76], [-8.82, 5.4, 26.62], [-9.34, 2.91, 26.33], [-10.14, 8.26, 25.93], [-5.95, 8.77, 25.28], [-6.73, 4.52, 24.87], [-7.27, 2.03, 24.58], [-10.21, 1.28, 24.37], [-4.7, 1.3, 24.41], [-7.75, 6.78, 24.25], [-8.18, 9.28, 23.97], [-9.03, 4.02, 23.59], [-10.34, 8.26, 22.86], [-0.07, 2.85, 22.59], [-6.18, 0.57, 22.33], [-9.1, 1.18, 21.92], [-3.72, 1.06, 21.62], [-1.11, 0.67, 21.7], [-7.16, 2.93, 21.81], [-7.89, 8.37, 21.18], [-0.15, 2.95, 19.8], [-0.15, 4.65, 34.25], [-6.04, 6.91, 33.76], [-9.23, 6.23, 33.81], [-3.59, 6.02, 34.01], [-1.03, 6.93, 33.37], [-1.62, 9.39, 33.72], [-2.38, 3.92, 32.93], [-3.78, 8.31, 32.47], [-4.49, 2.88, 31.72], [-5.12, 5.34, 31.67], [-8.06, 6.04, 31.5], [-2.66, 6.11, 31.49], [-0.08, 5.37, 31.29], [-5.99, 7.66, 31.03], [-1.32, 8.2, 30.66], [-2.63, 3.94, 29.92], [-3.46, 9.28, 29.54], [-3.96, 6.79, 29.27], [-6.96, 6.1, 29.12], [-1.43, 6.1, 29.11], [-9.97, 6.79, 28.97], [-4.93, 4.48, 28.71], [-0.17, 3.96, 28.29], [-1.53, 8.24, 27.59], [-2.31, 2.92, 27.18], [-2.82, 5.4, 26.91], [-5.82, 6.08, 26.77], [-0.28, 6.1, 26.76], [-3.29, 0.61, 26.62], [-3.79, 7.71, 26.32], [-4.59, 3.45, 25.95], [-0.42, 3.96, 25.24], [-1.23, 9.3, 24.82], [-1.71, 6.8, 24.55], [-4.73, 6.19, 24.3], [-10.24, 6.14, 24.4], [-2.22, 1.97, 24.16], [-2.75, 4.49, 24.07], [-3.54, 8.76, 23.55], [-4.82, 3.38, 22.88], [-5.39, 7.69, 21.9], [-0.59, 5.34, 22.33], [-3.46, 5.94, 21.88], [-9.1, 6.19, 21.8], [-6.62, 5.46, 22.21], [-1.58, 7.71, 21.87], [-2.39, 3.33, 21.53], [-3.23, 8.29, 19.96]], "largest_force_eV_per_A": 0.045}, "notes_on_the_results": {"warnings": ["The joined cell has rearranged, moving an atom of Pd in SrPd₂ by 1.5 Å and an atom of Ta in Ta₅Ge₃ by 2.4 Å, and another search could end elsewhere.", "The crystals have begun to react or mix, and the values include that. These atoms have lost at least half of their shortest bonds to their own crystal, and are bonded to the other: 1 Pd of SrPd₂ (from Pd to Ge) and 1 Ta of Ta₅Ge₃ (from Ge to Pd)."]}, "run_times": ["structure search with the learned potential PET-MAD and D3 (168 atoms): 842 s on 16 vCPUs (AMD EPYC).", "r²SCAN+rVV10 relaxation of a slab in our DFT code, 4 runs (72 to 168 atoms): 179 to 6,569 s each on 16 vCPUs (AMD EPYC, Intel Xeon).", "r²SCAN+rVV10 single point of a slab in our DFT code, 3 runs (168 atoms): 1,391 to 2,650 s each on 60 vCPUs (AMD EPYC, Intel Xeon).", "r²SCAN+rVV10 single point of a slab in our DFT code (72 atoms): 365 s on 16 vCPUs (AMD EPYC).", "r²SCAN+rVV10 relaxation of a slab in our DFT code, 3 runs (96 atoms): 160 to 181 s each on 16 vCPUs (AMD EPYC).", "r²SCAN+rVV10 single point of a slab in our DFT code, 3 runs (96 atoms): 110 to 182 s each on 16 vCPUs (AMD EPYC)."]}